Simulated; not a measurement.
{"formula": "Ti6InAl", "space_group": "P-6m2", "property": "a calculation that gave no result", "of": {"calculation": "magnetocrystalline anisotropy", "settings": {"functional": "r2SCAN", "self-consistent": false}}, "method": {"name": "magnetocrystalline anisotropy, for the crystal as relaxed in r²SCAN", "program": "dft"}, "structure": {"cell": {"a": 5.827, "c": 4.731}, "sites": [["Ti", "3j", 0.4971, 0.5029, 0], ["Ti", "3k", 0.8325, 0.1675, 0.5], ["In", "1a", 0, 0, 0], ["Al", "1d", "1/3", "2/3", 0.5]], "relaxed_in": "r²SCAN", "starting_structure": "a calculated one from the Open Quantum Materials Database"}, "ground_state": {"method": "r²SCAN", "program": "dft", "energy_above_hull_meV_per_atom": 16, "magnetic_order": "ferrimagnetic"}, "notes_on_the_results": {"notes": ["The anisotropy is not settled, since the spins' response to spin–orbit coupling could not be solved.", "The remaining notes are on the crystal's structure and ground state.", "Its opposed Ti moments are equal, as in an antiferromagnet, and it counts as ferrimagnetic only because no symmetry relates their sites. Only some starts reach its moments, and DFT often gives such a metal moments that the real one lacks, so this one's may not be real."]}, "run_times": {"this_calculation": ["r²SCAN single point with force-theorem magnetic anisotropy, stopped by an error (8 atoms, 392 k-points, spin-polarised): 28 s on 16 vCPUs (AMD EPYC)."]}}